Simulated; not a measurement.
{"formula": "Y3Ir2Ge4", "space_group": "C2/m", "property": "relaxed structure and formation energy", "method": {"name": "r²SCAN", "program": "dft", "known_error": "On alloys and other crystals with few anions or none in our tests, it missed measured formation enthalpies by 0.05 eV per atom and volumes by 1.5% on average. Its competing phases and elements may have used any of our builds. Put on one zero, their energies agreed within 0.13 meV per atom in nine of ten, but about one magnetic run in fifty ended in another state."}, "notes": ["DFT took every step of the relaxation. No distortion of lower symmetry was looked for, except any that an order of spins or orbitals brings, so the crystal may be unstable against one.", "The values with spin–orbit coupling rest on a further run, with no atom moved. All the others leave it out.", "The hull is built from a list of measured and predicted phases of these elements, in the same method. Most of those were relaxed by a learned potential and then loosely by DFT, which in a few left the potential's cell as it was.", "In our tests the cohesive energies of 22 transition metals missed by 0.4 eV per atom on average, and a compound carries its elements' errors in proportion.", "The states at the Fermi level are averaged over about 0.1 eV.", "A label such as Y1 counts that element's sites, in the structure's order.", "The formation energy is relative to hcp Y (ferromagnetic in r²SCAN, unlike the real metal; the moments lower that metal by about 40 meV per Y atom), fcc Ir and diamond Ge.", "Our list of phases has no other structure of this formula, so none was compared."], "caution": "Some of these results are doubtful; see the notes after them.", "structure": {"cell": {"a": 10.545, "b": 4.42, "c": 8.143, "beta": 108.72}, "sites": [["Y", "2a", 0, 0, 0], ["Y", "4i", 0.3204, 0, 0.3545], ["Ir", "4i", 0.4295, 0, 0.7471], ["Ge", "4i", 0.0468, 0, 0.3803], ["Ge", "4i", 0.3116, 0, 0.9726]], "relaxed_in": "r²SCAN", "before_relaxation": {"source": "a calculated one from the Alexandria database", "space_group": "C2/m", "cell": {"a": 10.586, "b": 4.472, "c": 8.184, "beta": 109.49}, "sites": [["Y", "2a", 0, 0, 0], ["Y", "4i", 0.3198, 0, 0.3554], ["Ir", "4i", 0.432, 0, 0.7483], ["Ge", "4i", 0.0465, 0, 0.3798], ["Ge", "4i", 0.3123, 0, 0.9731]]}}, "values": {"formation_energy_eV_per_atom": -0.876, "energy_above_hull_meV_per_atom": 78, "cohesive_energy_eV_per_atom": 5.56, "band_gap_eV": 0.0, "states_at_fermi_level_per_eV_per_atom": 0.25, "unenhanced_sommerfeld_coefficient_mJ_per_K2_per_mol_of_atoms": 0.59, "density_g_per_cm3": 8.7, "volume_Å3_per_atom": 19.97, "magnetic_order": "none", "formation_energy_with_spin_orbit_eV_per_atom": -0.871, "band_gap_with_spin_orbit_eV": 0.0, "states_at_fermi_level_with_spin_orbit_per_eV_per_atom": 0.26, "dimensions_of_bonding": 3, "is_polar": false, "nearest_neighbours_Å": {"Ge–Ge": 2.45, "Ir–Ge": 2.49, "Y–Ge": 2.93}, "neighbours": {"Y1": "8 Ge (4 at 2.93, 2 at 2.98 and 2 at 3.36 Å), 4 Ir at 2.95 Å and 2 Y at 3.67 Å", "Y2": "8 Ge at 2.96 to 3.40 Å, 4 Ir (1 at 3.01, 1 at 3.03 and 2 at 3.33 Å) and 4 Y (1 at 3.67, 1 at 3.77 and 2 at 3.87 Å)", "Ir": "4 Ge (2 at 2.49, 1 at 2.53 and 1 at 2.94 Å) and 6 Y at 2.95 to 3.33 Å", "Ge1": "1 Ge at 2.45 Å, 2 Ir at 2.49 Å and 6 Y at 2.96 to 3.21 Å", "Ge2": "2 Ir at 2.53 and 2.94 Å, 2 Ge at 2.67 Å and 6 Y at 2.93 to 3.40 Å"}, "shortest_distances_of_other_pairs_Å": {"Ir–Ir": 3.9}, "lowest_mixture_of_other_formulas": [{"formula": "Y2IrGe2", "space_group": "C2/m", "share_of_atoms": 0.556, "formation_energy_eV_per_atom": -1.018, "structure_is_from": "Alexandria"}, {"formula": "YIrGe2", "space_group": "Immm", "share_of_atoms": 0.444, "formation_energy_eV_per_atom": -0.875, "structure_is_from": "the Materials Project"}], "energy_above_that_mixture_meV_per_atom": 78}, "notes_on_the_results": {"notes": ["Started from a learned potential's guess instead, DFT relaxes the crystal into another form, which isn't clearly lower.", "No lower state came from starting with parallel spins."]}, "run_times": {"relaxation_and_ground_state": ["The learned potential PET-MAD, first guess at the structure, which DFT may not use (9 atoms): 8 s on 4 vCPUs (AMD EPYC).", "r²SCAN single point, 6 runs (9 atoms): from 17 s (200 k-points, light settings) to 25 s (60 k-points, spin-polarised) on 4 vCPUs (Intel Xeon), summing to 2.0 min.", "r²SCAN single point, 12 runs: from 7 s (9 atoms, 192 k-points, spin-polarised, light settings) to 39 s (18 atoms, 120 k-points, spin-polarised, light settings) on 16 vCPUs (Intel Xeon), summing to 3.5 min.", "r²SCAN relaxation, 3 runs (9 atoms): from 10 s (100 k-points, 5 steps) to 20 s (240 k-points, 7 steps) on 16 vCPUs (Intel Xeon), summing to 48 s.", "r²SCAN single point with band energies (9 atoms, 288 k-points, bands at 369 k-points): 21 s on 16 vCPUs (Intel Xeon).", "r²SCAN single point with density of states (9 atoms, 135 k-points, 1,080-point k-mesh for the density of states): 26 s on 16 vCPUs (Intel Xeon).", "r²SCAN+SOC single point with density of states (9 atoms, 135 k-points, 1,080-point k-mesh for the density of states): 66 s on 16 vCPUs (Intel Xeon).", "Together these used 1.8 vCPU-hours."]}}